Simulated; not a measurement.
{"formula": "TlAgO(SeO4)", "space_group": "C2/c", "property": "orbital make-up of the electronic states", "method": {"name": "r²SCAN, with Löwdin's projections of the states", "program": "our DFT code", "known_error": "In our tests on 61 crystals, our DFT code and VASP agreed within 0.05 eV on a centre and 1 point on a share nine times in ten, but another choice of orbitals often changes a share by 10 to 60% of itself, and typically moves a centre by 0.1 eV, or by 0.3 for an early metal's d and 0.7 for a metal's p."}, "notes": ["Our DFT code projects the states on free atoms' orbitals, made orthogonal by Löwdin's method, and our own script averages over energy, so counts and shares are approximate.", "A shell's centre is the mean energy of the middle 80% of its filled states, over all its element's atoms, and its marks are the means around their 10% and 90% points. Its count includes its share of the bonds, so a formally empty shell has one too.", "What a shell has below the lowest energy that is counted, as in the 2s bands of N, O and F, is left out, so its count can be short.", "Energies are from the valence-band top, and states are counted down to −12 eV, or −17 for Tl 6s. A shell may have gaps between its marks, so its centre is a mean and needn't be a level. Weight in a distant band can pull a mark far out, and the centre too.", "The shares of the highest filled and the lowest empty state are means over any states that are degenerate with them. Those within 0.3 eV can differ, since a flatter band nearby can outweigh that state.", "These states are calculated without spin–orbit coupling, which would split Se 4p and Tl 6p.", "The remaining notes are on the crystal's structure and ground state.", "r²SCAN puts Cu's and Ag's filled d levels too high, so such a compound's gap is typically 0.8 to 1.5 eV too narrow, and can close."], "caution": "Some of these results are doubtful; see the notes after them.", "structure": {"cell": {"a": 7.431, "b": 9.561, "c": 7.214, "beta": 113}, "sites": [["Tl", "4a", 0, 0, 0], ["Ag", "4e", 0, 0.3334, 0.25], ["Se", "4e", 0, 0.6666, 0.25], ["O", "4e", 0, 0.0976, 0.25], ["O", "8f", 0.1114, 0.2338, 0.6401], ["O", "8f", 0.157, 0.4373, 0.9206]], "relaxed_in": "r²SCAN", "starting_structure": "a calculated one from the Alexandria database"}, "values": {"filled_shells": {"Tl 6s": {"electrons_per_atom": 0.9, "centre_eV": -5.53, "lower_mark_eV": -8.3, "upper_mark_eV": -2.0}, "Tl 6p": {"electrons_per_atom": 0.7, "centre_eV": -4.32, "lower_mark_eV": -8.7, "upper_mark_eV": -1.6}, "Ag 4d": {"electrons_per_atom": 9.9, "centre_eV": -0.98, "lower_mark_eV": -2.7, "upper_mark_eV": -0.2}, "Se 4p": {"electrons_per_atom": 1.4, "centre_eV": -6.31, "lower_mark_eV": -7.1, "upper_mark_eV": -4.1}, "O 2p": {"electrons_per_atom": 4.9, "centre_eV": -3.23, "lower_mark_eV": -7.1, "upper_mark_eV": -1.1}}, "shares_within_0.3_eV_of_the_valence_band_top_percent": {"Ag 4d": 64, "O 2p": 30, "Tl 6s": 1, "Tl 6p": 1, "the rest": 4}, "shares_within_0.3_eV_of_the_conduction_band_bottom_percent": {"Tl 6s": 26, "O 2p": 26, "Ag 4d": 1, "Tl 6p": 1, "the rest": 45}, "shares_of_the_highest_filled_state_percent": {"Ag 4d": 61, "O 2p": 31, "Tl 6s": 4, "the rest": 4}, "shares_of_the_lowest_empty_state_percent": {"Tl 6s": 25, "O 2p": 24, "Ag 4d": 1, "the rest": 50}}, "ground_state": {"method": "r²SCAN", "program": "our DFT code", "energy_above_hull_meV_per_atom": 9, "magnetic_order": "none"}, "notes_on_the_results": {"notes": ["The rest of the states lies in shells that aren't named, such as most elements' outer s, or in no orbital, as between the atoms. At the conduction-band bottom it is so large that the named shells are a poor description. Most metals' empty p shells aren't projected on, so their neighbours' counts and shares take in part of that weight."]}, "run_times": {"this_property": ["Our DFT code, r²SCAN single point with density of states (16 atoms, 180 k-points, 900-point k-mesh for the density of states): 34 s on 16 vCPUs (Intel Xeon)."]}}